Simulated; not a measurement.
{"material": "GaN with Gd on 33.3% of the cation sites, stress-free", "wanted": "its permittivity, stiffness and piezoelectric constants", "series": ["GaN with 16 X on cation sites, in a cell of 48 formula units, stress-free: the element X changes", "GaN with n Gd on cation sites, in a cell of 48 formula units, stress-free: the number n changes"], "method": "Plane-wave PAW DFT in our DFT code, at 0 K, in a neutral periodic cell of 48 formula units, Ga32Gd16N48, with a smooth cutoff centred at 570 eV (510 in HSE06). Structures were searched with the learned potential PET-MAD, and relaxed on the forces of r²SCAN+rVV10. The cations are in one fixed quasi-random arrangement. The cell's a and c are relaxed, and it keeps its hexagonal shape. The 4f shell of Gd is held in the core. Values in r²SCAN, PBEsol, LDA and HSE06 are each relaxed again in that functional, on its own lattice. Gaps are between the last filled and the first empty level on four k-points that include Γ, after a search for lower electronic states. Optical permittivities and Born charges are by perturbation theory, on k-points that our DFT code refines. The ions' harmonic response, the stiffness and the Berry phases are by finite differences on a shifted 2×2×2 k-mesh, and in HSE06 on those four points.", "definitions": "Permittivities are relative and at fixed strain, stiffnesses are at fixed field, and piezoelectric constants are the proper ones. All are those of one domain, with no part from moving walls, hopping defects or a change of phase. Axis 3 is c, from a cation to the anion that it bonds along c, and the tensors are averaged about it. d33f = e33/C33 and e31f = e31 − e33·C13/C33 are a clamped film's, kt² = e33²/(e33² + ε₀·ε33·C33), and the sound speed is the longitudinal one at open circuit. The effective polar frequency is that at which one vibration with all the Born charges' strength would give the ions' part of the permittivity. The shifts are means along axis 3, for a field or a strain along it, and linearity is tested only there. Coordinations are Hoppe's effective ones.", "known_errors": ["Mean errors of r²SCAN+rVV10 against measurements at room temperature, with marks that were set beforehand: undoped wurtzites' stiffness, 5% on 15 values (mark 10%); undoped wurtzites' piezoelectric constants, 17% on 6 values (mark 20%); undoped wurtzites' static permittivity, 8% on 5 values (mark 15%); d33 in wurtzite alloys other than AlScN, 57% on 4 values (mark 30%), which misses; their gain in d33, 37% on 6 changes with doping (mark 50%); wurtzites' optical permittivity, 12% on 11 values (mark 10%) and 37% on 5 changes with doping (mark 50%), which misses.", "For GaN alone, the sizes were off by these amounts: static permittivity +0 to +1% (2 values); stiffness −2 to +5% (5 values); optical permittivity +1% (1 value).", "Most alloys' measured values are films' or resonators', and laboratories differ by up to about half, so that error may not all be the method's. Strained films, GaN's piezoelectric constants and hosts other than AlN, GaN and ZnO weren't checked against measurements.", "Against denser k-meshes, in three alloys, the semilocal permittivities, stiffnesses and e33 moved by 0.2% at most, and the shears' e by under 2%.", "In 8 polar cells VASP, along our DFT code's patterns of shifts, differed on average by 12.6% in the ions' part of ε33, 1.2% in e33 and 0.3% in C33.", "In 12 nitride alloys, the standard deviation between two or three quasi-random arrangements was 0 to 8% in e33, 1 to 12% in d33f and 0 to 5% in ε33."], "phases": {"wurtzite": {"static_permittivity_33": {"r²SCAN+rVV10": 15.0, "r²SCAN": 15.15, "PBEsol": 15.79, "LDA": 15.3, "HSE06": 14.68}, "static_permittivity_11": {"r²SCAN+rVV10": 11.98, "r²SCAN": 12.04, "PBEsol": 12.54, "LDA": 12.24, "HSE06": 11.48}, "optical_permittivity_33": {"r²SCAN+rVV10": 6.29, "r²SCAN": 6.26, "PBEsol": 6.9, "LDA": 6.77, "HSE06": 5.82}, "optical_permittivity_11": {"r²SCAN+rVV10": 6.27, "r²SCAN": 6.23, "PBEsol": 6.84, "LDA": 6.75, "HSE06": 5.78}, "e33_C_per_m2": {"r²SCAN+rVV10": 1.59, "r²SCAN": 1.51, "PBEsol": 1.62, "LDA": 1.69, "HSE06": 1.56}, "e31_C_per_m2": {"r²SCAN+rVV10": -0.68, "r²SCAN": -0.64, "PBEsol": -0.65, "LDA": -0.7, "HSE06": -0.63}, "e15_C_per_m2": {"r²SCAN+rVV10": -0.39, "r²SCAN": -0.35, "PBEsol": -0.35, "LDA": -0.38, "HSE06": -0.34}, "d33_pm_per_V": {"r²SCAN+rVV10": 14.1, "r²SCAN": 13.1, "PBEsol": 15.2, "LDA": 15.4, "HSE06": 13.1}, "d31_pm_per_V": {"r²SCAN+rVV10": -6.7, "r²SCAN": -6.2, "PBEsol": -7.0, "LDA": -7.2, "HSE06": -6.0}, "d15_pm_per_V": {"r²SCAN+rVV10": -6.9, "r²SCAN": -6.1, "PBEsol": -6.4, "LDA": -6.7, "HSE06": -5.6}, "d33f_pm_per_V": {"r²SCAN+rVV10": 7.08, "r²SCAN": 6.83, "PBEsol": 7.7, "LDA": 7.55, "HSE06": 6.99}, "e31f_C_per_m2": {"r²SCAN+rVV10": -1.51, "r²SCAN": -1.41, "PBEsol": -1.51, "LDA": -1.61, "HSE06": -1.42}, "thickness_coupling_kt2_percent": {"r²SCAN+rVV10": 7.8, "r²SCAN": 7.2, "PBEsol": 8.2, "LDA": 8.6, "HSE06": 7.7}, "C33_GPa": {"r²SCAN+rVV10": 224, "r²SCAN": 222, "PBEsol": 210, "LDA": 224, "HSE06": 223}, "C11_GPa": {"r²SCAN+rVV10": 224, "r²SCAN": 224, "PBEsol": 217, "LDA": 229, "HSE06": 230}, "C12_GPa": {"r²SCAN+rVV10": 123, "r²SCAN": 119, "PBEsol": 117, "LDA": 126, "HSE06": 119}, "C13_GPa": {"r²SCAN+rVV10": 117, "r²SCAN": 113, "PBEsol": 112, "LDA": 121, "HSE06": 113}, "C44_GPa": {"r²SCAN+rVV10": 56, "r²SCAN": 57, "PBEsol": 55, "LDA": 57, "HSE06": 61}, "sound_speed_along_c_km_per_s": {"r²SCAN+rVV10": 5.9, "r²SCAN": 5.88, "PBEsol": 5.72, "LDA": 5.84, "HSE06": 5.91}, "gap_eV": {"r²SCAN+rVV10": 2.09, "r²SCAN": 2.1, "PBEsol": 1.67, "LDA": 1.82, "HSE06": 2.87}, "lattice_constants_A": {"r²SCAN+rVV10": [3.404, 5.354], "r²SCAN": [3.413, 5.37], "PBEsol": [3.405, 5.347], "LDA": [3.373, 5.298], "HSE06": [3.416, 5.362]}, "what_explains_them_in_r²SCAN+rVV10": {"c_over_a": 1.573, "mean_u": 0.3872, "least_and_most_buckling_of_a_column_A": [0.32, 0.77], "volume_per_cation_site_A3": 26.87, "density_g_per_cm3": 6.978, "by_element": {"Ga": {"coordination": 3.9, "bond_A": 1.975, "bader_charge_e": 1.61, "born_charge_11_33_e": [2.73, 2.8], "shift_against_N_pm_per_MV_per_cm": 0.32, "shift_against_N_pm_per_percent_of_strain": 0.74}, "Gd": {"coordination": 4.0, "bond_A": 2.262, "bader_charge_e": 1.88, "born_charge_11_33_e": [3.21, 3.46], "shift_against_N_pm_per_MV_per_cm": 0.58, "shift_against_N_pm_per_percent_of_strain": 2.43}, "N": {"coordination": 3.5, "bond_A": 2.022, "bader_charge_e": -1.7, "born_charge_11_33_e": [-2.89, -3.02]}}, "largest_shear_stress_that_the_held_shape_leaves_GPa": 0.9, "effective_polar_frequency_11_33_per_cm": [471, 398], "ions'_part_of_the_permittivity_33": {"linear": 8.71, "between fields of ±1 MV/cm": 8.72}, "with_the_ions_clamped": {"e33_C_per_m2": -0.87, "C33_GPa": 335}, "ions'_part_of_e33_C_per_m2": {"linear": 2.46, "between strains of ±0.5%": 2.46}}}}, "changes": {"from": "GaN, stress-free", "the wurtzite phase's static permittivity along c": {"r²SCAN+rVV10": 4.46, "r²SCAN": 4.52, "PBEsol": 4.6, "LDA": 4.6, "HSE06": 4.4, "methods_agree_on_the_sign": "yes"}, "the wurtzite phase's e33, in C/m²": {"r²SCAN+rVV10": 0.8, "r²SCAN": 0.78, "PBEsol": 0.87, "LDA": 0.88, "HSE06": 0.79, "methods_agree_on_the_sign": "yes"}, "the wurtzite phase's d33 with its plane clamped, in pm/V": {"r²SCAN+rVV10": 5.12, "r²SCAN": 5.01, "PBEsol": 5.74, "LDA": 5.57, "HSE06": 5.07, "methods_agree_on_the_sign": "yes"}, "the wurtzite phase's thickness coupling kt², in %": {"r²SCAN+rVV10": 6.2, "r²SCAN": 5.8, "PBEsol": 6.7, "LDA": 6.9, "HSE06": 6.1, "methods_agree_on_the_sign": "yes"}, "the wurtzite phase's C33, in GPa": {"r²SCAN+rVV10": -180, "r²SCAN": -177, "PBEsol": -172, "LDA": -185, "HSE06": -178, "methods_agree_on_the_sign": "yes"}}, "r²SCAN+rVV10_structure_of_the_wurtzite_phase": {"cell_A": [[10.213, 0.0, 0.0], [0.0, 11.793, 0.0], [0.0, 0.0, 10.708]], "fractional_positions": {"Ga": "0.9989 0.0166 0.9957; 0.1683 0.2407 0.9990; 0.9975 0.1565 0.2476; 0.9921 0.0123 0.5033; 0.1449 0.2574 0.5016; 0.9916 0.1721 0.7500; 0.1615 0.4125 0.7519; 0.9906 0.6728 0.2646; 0.1540 0.9289 0.2623; 0.9864 0.4945 0.5152; 0.9911 0.6710 0.7434; 0.1562 0.9212 0.7509; 0.3330 0.1692 0.2657; 0.5103 0.4042 0.2620; 0.5173 0.2482 0.4957; 0.3366 0.4945 0.0120; 0.5011 0.7445 0.9948; 0.5205 0.9212 0.2608; 0.5186 0.7496 0.5066; 0.5094 0.9084 0.7421; 0.8306 0.2448 0.9922; 0.6755 0.1575 0.2634; 0.6810 0.9950 0.5031; 0.8327 0.2480 0.5066; 0.6767 0.1613 0.7407; 0.8294 0.4118 0.7467; 0.6522 0.4979 0.9956; 0.8434 0.9216 0.2613; 0.6824 0.5020 0.5083; 0.8292 0.7509 0.5103; 0.6746 0.6689 0.7449; 0.8426 0.9252 0.7425", "Gd": "0.1548 0.4054 0.2348; 0.9897 0.4919 0.9729; 0.1412 0.7607 0.0135; 0.1537 0.7571 0.4905; 0.3351 0.9939 0.0133; 0.5063 0.2576 0.0133; 0.3454 0.0024 0.4791; 0.3248 0.1616 0.7344; 0.5113 0.4150 0.7396; 0.3456 0.6745 0.2358; 0.3324 0.4898 0.4845; 0.3345 0.6721 0.7590; 0.6712 0.0008 0.9968; 0.8289 0.4082 0.2523; 0.8184 0.7587 0.9872; 0.6762 0.6691 0.2527", "N": "0.9987 0.0014 0.1857; 0.1665 0.2181 0.1834; 0.9903 0.1699 0.4356; 0.1318 0.4128 0.4430; 0.0002 0.0116 0.6867; 0.1373 0.2599 0.6844; 0.9995 0.1771 0.9362; 0.1861 0.4025 0.9489; 0.9886 0.5265 0.1811; 0.1511 0.7638 0.2332; 0.9709 0.6514 0.4482; 0.1437 0.9411 0.4390; 0.9962 0.4994 0.7069; 0.1462 0.7602 0.7066; 0.9865 0.6685 0.9205; 0.1488 0.9365 0.9326; 0.3419 0.0006 0.2355; 0.5067 0.2388 0.2253; 0.3279 0.1990 0.4510; 0.5337 0.4089 0.4472; 0.3335 0.9723 0.6940; 0.5205 0.2324 0.6768; 0.3281 0.1694 0.9435; 0.4903 0.4322 0.9443; 0.3509 0.4800 0.2068; 0.5180 0.7788 0.1723; 0.3550 0.6794 0.4520; 0.5366 0.9035 0.4400; 0.3138 0.4911 0.6928; 0.5244 0.7523 0.6856; 0.3308 0.6606 0.9834; 0.5031 0.8937 0.9214; 0.6786 0.0014 0.2109; 0.8345 0.2265 0.1784; 0.6768 0.1596 0.4463; 0.8325 0.4102 0.4637; 0.6741 0.9978 0.6894; 0.8328 0.2491 0.6893; 0.6779 0.1731 0.9211; 0.7987 0.4022 0.9323; 0.6484 0.4887 0.1785; 0.8539 0.7684 0.1968; 0.6746 0.6634 0.4601; 0.8420 0.9159 0.4481; 0.6928 0.5132 0.6873; 0.8338 0.7587 0.6957; 0.6439 0.6520 0.9291; 0.8553 0.9357 0.9222"}}, "run_times": ["one phase's search with PET-MAD, and its r²SCAN+rVV10 relaxations in our DFT code, 2 runs (96 atoms): 214 to 396 s each on 4 vCPUs (AMD EPYC).", "r²SCAN+rVV10 relaxations and responses to fields and strains, for 1 phase, in our DFT code (96 atoms): 136 s on one H200.", "the phases relaxed again in r²SCAN, in our DFT code, with steps from PET-MAD (96 atoms): 84 s on 4 vCPUs (AMD EPYC).", "r²SCAN relaxations and responses to fields and strains, for 1 phase, in our DFT code (96 atoms): 100 s on one H200.", "the phases relaxed again in PBEsol, in our DFT code, with steps from PET-MAD (96 atoms): 61 s on 4 vCPUs (AMD EPYC).", "PBEsol relaxations and responses to fields and strains, for 1 phase, in our DFT code (96 atoms): 90 s on one H200.", "the phases relaxed again in LDA, in our DFT code, with steps from PET-MAD (96 atoms): 62 s on 4 vCPUs (AMD EPYC).", "LDA relaxations and responses to fields and strains, for 1 phase, in our DFT code (96 atoms): 69 s on one H200.", "HSE06 relaxations and responses to fields and strains, for 1 phase, in our DFT code (96 atoms): 278 s on one H200."]}